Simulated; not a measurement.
{"formula": "SrMnIrO6", "space_group": "P312", "property": "vacancy", "of": {"defect": "O vacancy", "charge": 0}, "method": {"name": "r²SCAN+U (U = 1.7 eV on Mn) supercell, relaxed in a fixed cell", "program": "dft", "known_error": ""}, "notes": ["It is in an antiferromagnetic supercell of 72 atoms that repeats every 10.2 Å.", "With a U, the energy of elemental O has a shift that is fitted to measured formation enthalpies.", "In the compound the chemical potential of O is at most its element's, and wherever it is lower, the vacancy costs less by as much.", "Only the neutral defect was calculated, though in a crystal with a gap a charged one may cost less.", "The values leave out spin–orbit coupling.", "The remaining notes are on the crystal's structure and ground state.", "The magnetic orders were compared without spin–orbit coupling, which is strong on Ir, and can change which is lowest.", "r²SCAN+U can choose the wrong magnetic order, or give one to a crystal that really has none."], "caution": "The crystal's structure or ground state is in some doubt; see the notes after the results.", "structure": {"cell": {"a": 5.08, "c": 5.366}, "sites": [["Sr", "1a", 0, 0, 0], ["Mn", "1d", "1/3", "2/3", 0.5], ["Ir", "1f", "2/3", "1/3", 0.5], ["O", "6l", 0.0045, 0.379, 0.6961]], "relaxed_in": "r²SCAN+U (U = 1.7 eV on Mn)", "starting_structure": "a calculated one from the Alexandria database"}, "values": {"formation_energy_with_its_atom_put_in_its_element_eV": 2.62, "element_as": "O₂'s fitted energy", "change_of_net_moment_muB": 2.0}, "ground_state": {"method": "r²SCAN+U", "program": "dft", "energy_above_hull_meV_per_atom": 0, "magnetic_order": "antiferromagnetic"}, "notes_on_the_results": {"notes": ["Relaxing moves the nearest atoms: 1 Mn by 0.13 Å outwards; 1 Ir by 0.14 Å outwards.", "The crystal's gap in r²SCAN+U is 0.63 eV, and the vacancy leaves 1.0 electrons in it, about 0.3 eV above the valence band. Further filled levels lie up to about 0.1 eV above the valence band.", "Taken as a simple anion's, the vacancy frees two electrons. A U can hold them on single atoms, so relaxations were started with them on chosen atoms, and with none chosen. In the lowest, they go partly to 1 Mn at 1.9 Å from the empty site. The moment within that atom's sphere is 3.1 μB, against 2.6 in the crystal. Every start ended in that state. Other placements may be lower.", "A learned potential (PET-OMat) gave DFT its first guess, and found no other low minimum by pushing the atoms around this vacancy.", "The remaining notes are on the crystal's structure and ground state.", "The crystal has moments on Ir, which has no U, and in our tests on such compounds the gap in r²SCAN+U was typically a third of HSE06's."]}, "run_times": {"this_property": ["The learned potential PET-OMat, relaxations of a supercell with a vacancy (71 atoms, 1 defect position): 92 s on 16 vCPUs (AMD EPYC).", "r²SCAN+U relaxation in a fixed cell, 4 runs (12 k-points, spin-polarised): from 80 s (72 atoms, 5 steps) to 2.0 min (71 atoms, 6 steps) on 16 vCPUs (AMD EPYC), summing to 6.9 min.", "r²SCAN+U single point (18 atoms, 48 k-points, spin-polarised): 14 s on 4 vCPUs (AMD EPYC).", "r²SCAN+U single point, 2 runs (spin-polarised): 7 s (18 atoms, 256 k-points) and 4.3 min (71 atoms, 4×4×4 k-mesh) on 16 vCPUs (AMD EPYC).", "Together these used 3.4 vCPU-hours.", "Its runs, timed or not, include those on the perfect crystal, but not any shared ones behind its element's energy."]}}